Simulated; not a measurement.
{"material": "amorphous SiO₂/largely crystalline HfO₂ with an oxide layer of 75% Pb and 25% Sc", "family": "dipole layers between amorphous silica and largely crystalline hafnia", "design": {"dopant": "Sc", "codopant": "Pb", "share": 75}, "added_cations_1e14_per_cm2": {"Pb": 5.44, "Sc": 1.81}, "method": "Learned potentials made this structure. NEP89 quenched the two films, and PET-MAD relaxed them, and then, with every mass set to 25 u, melted the middle of the stack at 5000 K, held it at 3200 K for 4.5 ps, cooled it to 1400 K in 9 ps and then to 100 K, and relaxed it. r²SCAN at 500 eV (PAW, Γ point, dipole correction) then relaxed it for up to 12 steps, towards 0.12 eV/Å. Atoms tagged 0 stayed where the potentials put them, and those tagged 2 moved as one body. The undoped stacks' and crystalline oxides' values were calculated beforehand in the DFT code, with the same PAW files. A threshold shift is the vacuum step of a blank, which is the same stack with a layer of HfO₂, less this stack's.", "check_against_measurements": "This method missed its check: for six elements, differences between mean shifts were 0.32 V off, where 0.25 was allowed and predicting no change gives 0.44. That supports a large change's direction, and not its size. The other quantities are unchecked. No measured shift was compared for Pb. Measured with Sc alone, in other stacks: −0.05 V for a whole film of its oxide, with fixed charge taken out (Adachi et al., ECS Transactions 11(4), 157, 2007).", "limits": "There is no silicon channel, gate metal or fixed charge, and the layer was put at the interface by hand. The potentials have no explicit long-range electrostatics. PET-MAD's energies favour large dipoles more than r²SCAN's do, so it probably exaggerates differences between layers. The slab's free faces can set its gap. The melt's height is fixed by an assumed volume for each oxide, which the added thickness mostly repeats.", "note": "This is one small glass. Its step scatters from glass to glass by 0.6 to 1.2 V, depending on the layer, so only the mean of many is a prediction. A state's shares are as the DFT code divides it among the atoms, and another division would give other shares.", "zero_of_the_shifts": "The blank only adds HfO₂ to HfO₂, which should shift nothing, yet its vacuum step lies 0.26 ± 0.05 V from that of the stack with no layer, for an unknown cause. So the zero of these shifts is unsure by about that much, and those from the blank were mostly more negative than the measured ones.", "threshold_shift_of_all_cells_V": {"mean": -0.781, "standard_error": 0.069, "cells": 127, "mean_from_the_stack_with_no_layer": -0.507}, "r2SCAN": {"vacuum_step_hafnia_less_silica_eV": -0.038, "slab_gap_eV": 3.069, "highest_filled_state_shares": {"Si": 0.0, "O": 0.95, "Hf": 0.05, "Pb": 0.0, "Sc": 0.0}, "lowest_empty_state_shares": {"Si": 0.02, "O": 0.42, "Hf": 0.04, "Pb": 0.52, "Sc": 0.0}, "threshold_shift_V": -1.879, "largest_force_left_eV_per_angstrom": 0.117, "dopants": {"Pb": {"effective_coordination_number": 3.38, "oxygen_bond_angstrom": 2.366, "share_of_its_oxygens_on_Si": 0.35, "share_of_its_oxygens_on_Hf": 0.76}, "Sc": {"effective_coordination_number": 4.43, "oxygen_bond_angstrom": 2.05, "share_of_its_oxygens_on_Si": 0.11, "share_of_its_oxygens_on_Hf": 0.89}}, "Si_O_Si_bridges": 45, "oxygens_on_one_Si": 6, "O_O_bonds": 0}, "structure_from_the_learned_potentials": {"cell_angstrom": [10.5, 10.5, 29.0], "elements": "Si Si O O Si O Si O O O O O Si O O O Si O O O O Si O O Si O O O O O Si O O O O O O Si O O Si O O O Si O O O O O O Si O Si O O O Si O Si Si O Si Si Si Si Si O Si O Si O O O O Hf O Hf O O Hf O O Hf Hf Hf O Hf Hf O Hf O O O O O O O O Hf Hf O O O Hf Hf O Hf O O O O O Hf O O Hf Hf O O O Hf O O O O O Hf O O O Hf Hf O O O O Hf Hf Hf O O O O Pb Sc O Pb Pb O O O Pb Sc O O O O Pb O Pb", "tags": "11101100101010010100111100111001100011101110011100100000011110100000011022212222111112112111122221212221221222112112221111211121112221221121212111111111111111111", "positions_angstrom": [[9.648, 8.106, 11.447], [9.714, 4.15, 11.392], [9.527, 7.548, 9.906], [8.092, 8.083, 7.594], [0.127, 2.6, 8.904], [8.166, 8.056, 12.146], [3.524, 4.917, 7.619], [3.116, 3.634, 6.675], [1.601, 9.804, 9.834], [4.098, 6.416, 5.127], [4.051, 3.184, 11.166], [0.769, 2.7, 5.698], [0.56, 0.26, 10.66], [2.774, 8.664, 6.097], [2.64, 6.227, 7.26], [7.586, 1.476, 9.639], [5.498, 5.743, 5.76], [0.044, 3.774, 10.038], [1.29, 6.825, 5.172], [4.812, 10.078, 5.691], [3.761, 8.346, 10.193], [4.492, 4.571, 10.414], [0.216, 4.618, 12.579], [3.732, 0.464, 10.629], [6.309, 0.128, 5.886], [5.06, 5.32, 7.266], [5.462, 8.079, 12.215], [4.266, 5.884, 11.299], [3.464, 4.628, 9.181], [6.863, 2.955, 7.329], [2.055, 2.389, 6.654], [5.135, 2.009, 9.062], [2.998, 7.553, 12.692], [10.346, 6.828, 7.513], [1.585, 2.335, 8.213], [8.13, 5.674, 8.607], [1.265, 1.116, 11.815], [7.211, 0.686, 11.031], [5.882, 1.452, 11.59], [6.619, 6.899, 5.703], [8.675, 1.906, 13.223], [10.258, 1.19, 9.606], [6.704, 7.021, 10.249], [3.594, 10.123, 8.126], [2.75, 7.057, 5.866], [8.478, 5.186, 11.121], [6.088, 4.508, 10.044], [6.832, 9.673, 10.582], [6.418, 1.572, 5.126], [9.166, 7.465, 5.272], [8.105, 0.606, 12.388], [3.431, 10.082, 6.52], [10.021, 4.987, 5.761], [7.791, 7.989, 5.986], [2.642, 0.963, 6.156], [6.151, 4.342, 5.152], [6.517, 0.387, 7.471], [4.082, 7.472, 11.536], [10.064, 9.666, 11.32], [3.197, 9.783, 9.646], [4.648, 1.783, 10.593], [9.66, 3.036, 7.681], [7.336, 5.543, 10.014], [9.029, 7.041, 8.433], [10.364, 6.546, 5.902], [6.956, 3.012, 5.696], [6.589, 1.735, 8.356], [8.534, 3.008, 5.299], [9.867, 3.431, 6.107], [8.974, 2.838, 11.942], [6.804, 8.232, 11.314], [7.341, 9.453, 5.433], [5.924, 7.431, 23.868], [8.317, 9.18, 21.86], [3.117, 0.43, 23.815], [5.106, 3.708, 16.786], [5.595, 2.18, 22.057], [9.734, 0.426, 22.346], [5.924, 0.431, 23.868], [3.067, 9.181, 21.858], [8.141, 6.231, 16.389], [4.435, 3.193, 15.099], [9.246, 7.38, 20.231], [0.748, 1.171, 17.728], [9.44, 9.104, 19.192], [7.068, 9.18, 23.445], [0.891, 8.44, 19.528], [3.212, 9.933, 16.761], [4.482, 7.43, 22.341], [2.927, 8.232, 17.72], [2.706, 8.918, 19.729], [1.622, 6.226, 15.205], [9.967, 1.676, 14.167], [5.595, 5.68, 22.056], [3.066, 2.181, 21.859], [0.675, 0.427, 23.871], [3.066, 5.683, 21.859], [1.866, 0.852, 16.126], [8.365, 3.931, 23.82], [8.427, 5.685, 19.675], [1.82, 5.677, 23.446], [5.924, 3.931, 23.869], [0.345, 9.179, 22.058], [4.115, 7.499, 20.154], [7.069, 5.679, 23.446], [1.82, 2.178, 23.446], [0.12, 7.419, 12.534], [7.069, 2.179, 23.446], [0.674, 3.928, 23.874], [3.115, 3.93, 23.814], [9.296, 4.767, 15.191], [7.693, 10.089, 15.565], [8.316, 2.181, 21.861], [10.493, 6.031, 14.142], [6.503, 2.051, 16.757], [3.116, 7.43, 23.817], [9.732, 7.428, 22.346], [4.483, 3.931, 22.342], [4.514, 0.583, 20.133], [9.482, 3.998, 20.234], [2.391, 0.182, 18.676], [3.166, 2.213, 19.73], [0.344, 5.678, 22.059], [7.003, 2.535, 19.38], [4.278, 2.271, 18.039], [8.405, 7.93, 17.725], [0.344, 2.178, 22.061], [5.92, 1.077, 18.646], [1.389, 2.59, 19.0], [9.133, 5.344, 17.855], [0.676, 7.428, 23.871], [1.821, 9.177, 23.445], [9.732, 3.928, 22.347], [9.302, 7.334, 15.112], [8.365, 7.43, 23.82], [8.366, 0.429, 23.818], [7.442, 10.196, 18.708], [6.902, 9.071, 16.984], [4.484, 0.432, 22.343], [8.877, 2.236, 19.641], [5.594, 9.181, 22.055], [9.439, 2.209, 17.625], [8.316, 5.682, 21.861], [3.982, 5.277, 17.571], [4.239, 6.874, 14.915], [4.684, 5.695, 19.493], [9.799, 0.472, 20.082], [1.766, 6.143, 17.489], [1.442, 2.555, 13.505], [4.188, 3.877, 20.219], [3.434, 9.004, 15.033], [7.55, 2.485, 14.234], [5.681, 1.304, 14.668], [8.27, 3.134, 16.099], [10.27, 9.915, 17.497], [6.357, 7.368, 16.097], [6.878, 4.605, 16.314], [5.134, 10.133, 17.243], [9.76, 9.609, 15.234], [6.568, 5.765, 19.166], [1.901, 9.288, 13.333]]}, "structure_after_r2SCAN": {"cell_angstrom": [10.5, 10.5, 29.0], "elements": "Si Si O O Si O Si O O O O O Si O O O Si O O O O Si O O Si O O O O O Si O O O O O O Si O O Si O O O Si O O O O O O Si O Si O O O Si O Si Si O Si Si Si Si Si O Si O Si O O O O Hf O Hf O O Hf O O Hf Hf Hf O Hf Hf O Hf O O O O O O O O Hf Hf O O O Hf Hf O Hf O O O O O Hf O O Hf Hf O O O Hf O O O O O Hf O O O Hf Hf O O O O Hf Hf Hf O O O O Pb Sc O Pb Pb O O O Pb Sc O O O O Pb O Pb", "tags": "11101100101010010100111100111001100011101110011100100000011110100000011022212222111112112111122221212221221222112112221111211121112221221121212111111111111111111", "positions_angstrom": [[9.541, 8.126, 11.411], [9.645, 4.147, 11.376], [9.503, 7.543, 9.891], [8.092, 8.083, 7.594], [0.125, 2.611, 8.908], [8.055, 8.082, 12.086], [3.524, 4.917, 7.619], [3.116, 3.634, 6.675], [1.547, 9.815, 9.83], [4.098, 6.416, 5.127], [4.022, 3.177, 11.142], [0.769, 2.7, 5.698], [0.5, 0.272, 10.657], [2.774, 8.664, 6.097], [2.64, 6.227, 7.26], [7.578, 1.48, 9.626], [5.498, 5.743, 5.76], [0.014, 3.784, 10.037], [1.29, 6.825, 5.172], [4.812, 10.078, 5.691], [3.701, 8.334, 10.128], [4.458, 4.573, 10.417], [0.08, 4.628, 12.594], [3.663, 0.479, 10.604], [6.309, 0.128, 5.886], [5.06, 5.32, 7.266], [5.363, 8.104, 12.147], [4.222, 5.887, 11.292], [3.439, 4.627, 9.173], [6.863, 2.955, 7.329], [2.055, 2.389, 6.654], [5.118, 2.001, 9.029], [2.847, 7.575, 12.585], [10.346, 6.828, 7.513], [1.585, 2.335, 8.213], [8.13, 5.674, 8.607], [1.155, 1.101, 11.858], [7.16, 0.663, 10.988], [5.832, 1.428, 11.534], [6.619, 6.899, 5.703], [8.434, 1.974, 13.168], [10.234, 1.203, 9.584], [6.641, 7.022, 10.188], [3.594, 10.123, 8.126], [2.75, 7.057, 5.866], [8.421, 5.202, 11.106], [6.05, 4.506, 10.025], [6.762, 9.671, 10.498], [6.418, 1.572, 5.126], [9.166, 7.465, 5.272], [8.034, 0.596, 12.352], [3.431, 10.082, 6.52], [10.021, 4.987, 5.761], [7.791, 7.989, 5.986], [2.642, 0.963, 6.156], [6.151, 4.342, 5.152], [6.517, 0.387, 7.471], [3.986, 7.478, 11.496], [9.961, 9.676, 11.254], [3.142, 9.782, 9.634], [4.6, 1.779, 10.55], [9.66, 3.036, 7.681], [7.291, 5.548, 9.988], [9.029, 7.041, 8.433], [10.364, 6.546, 5.902], [6.956, 3.012, 5.696], [6.589, 1.735, 8.356], [8.534, 3.008, 5.299], [9.867, 3.431, 6.107], [8.88, 2.829, 11.875], [6.696, 8.238, 11.247], [7.341, 9.453, 5.433], [5.305, 7.617, 23.62], [7.697, 9.366, 21.613], [2.497, 0.616, 23.568], [4.632, 3.806, 16.556], [4.976, 2.366, 21.81], [9.114, 0.612, 22.099], [5.304, 0.617, 23.621], [2.448, 9.367, 21.611], [7.667, 6.342, 16.19], [3.939, 3.306, 14.871], [8.66, 7.591, 19.98], [0.247, 1.378, 17.4], [8.902, 9.29, 18.918], [6.448, 9.366, 23.198], [0.332, 8.616, 19.28], [2.707, 10.038, 16.563], [3.863, 7.616, 22.094], [2.378, 8.374, 17.549], [2.137, 9.107, 19.513], [1.161, 6.255, 15.252], [9.602, 1.817, 14.276], [4.976, 5.866, 21.808], [2.447, 2.367, 21.612], [0.055, 0.613, 23.624], [2.447, 5.869, 21.612], [1.428, 0.995, 15.817], [7.745, 4.117, 23.573], [7.9, 5.87, 19.458], [1.2, 5.863, 23.199], [5.304, 4.117, 23.622], [-0.275, 9.365, 21.811], [3.545, 7.666, 19.916], [6.45, 5.865, 23.199], [1.2, 2.364, 23.199], [-0.024, 7.414, 12.504], [6.449, 2.365, 23.199], [0.055, 4.114, 23.627], [2.496, 4.116, 23.567], [8.849, 4.806, 15.039], [7.194, 10.196, 15.281], [7.697, 2.367, 21.614], [10.127, 6.025, 14.091], [6.006, 2.138, 16.501], [2.497, 7.616, 23.57], [9.112, 7.614, 22.099], [3.864, 4.117, 22.095], [3.926, 0.736, 19.884], [8.898, 4.153, 19.989], [1.805, 0.365, 18.419], [2.623, 2.413, 19.473], [-0.275, 5.864, 21.812], [6.42, 2.671, 19.106], [3.767, 2.401, 17.796], [7.944, 8.131, 17.408], [-0.276, 2.364, 21.814], [5.364, 1.177, 18.422], [0.922, 2.836, 18.607], [8.729, 5.598, 17.67], [0.056, 7.614, 23.624], [1.201, 9.363, 23.198], [9.113, 4.114, 22.1], [8.847, 7.37, 14.884], [7.746, 7.616, 23.573], [7.746, 0.615, 23.571], [6.895, 10.317, 18.453], [6.394, 9.205, 16.713], [3.864, 0.618, 22.096], [8.291, 2.39, 19.411], [4.975, 9.367, 21.808], [8.916, 2.379, 17.428], [7.697, 5.868, 21.614], [3.536, 5.412, 17.326], [3.801, 6.809, 14.925], [4.193, 5.886, 19.262], [9.21, 0.639, 19.853], [1.222, 6.208, 17.51], [1.267, 2.495, 13.68], [3.622, 4.068, 19.958], [3.029, 8.992, 14.94], [7.162, 2.563, 13.981], [5.273, 1.386, 14.43], [7.802, 3.211, 15.87], [9.766, 10.127, 17.225], [5.874, 7.471, 15.889], [6.42, 4.696, 16.112], [4.619, 10.266, 16.991], [9.276, 9.651, 14.972], [6.073, 5.967, 18.854], [1.614, 9.236, 13.215]]}, "run_times": ["melt and quench of 2 cells with the learned potential PET-MAD, 64 runs (161 atoms): 2,574 to 8,389 s each on 4 vCPUs (AMD EPYC, Intel Xeon).", "r²SCAN relaxation, 128 runs (161 atoms): 114 to 1,259 s each on 16 vCPUs (AMD EPYC, Intel Xeon).", "HSE06 single point, 4 runs (161 atoms): 429 to 962 s each on 16 vCPUs (AMD EPYC, Intel Xeon)."]}